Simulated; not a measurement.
{"property": "binding of a point defect to a dislocation", "host": "InP", "host_structure": "zinc-blende", "dislocation": "perfect 60° dislocation", "burgers_vector": "1/2⟨110⟩, 4.18 Å long", "line": "⟨110⟩", "glide_plane": "{111}", "core": "P core", "form": "glide set, with a 5/7 ring and a single period (rings as seen along the line)", "defect": "interstitial Ni", "series": ["Interstitials at the perfect 60° dislocation (P core) in InP, by defect", "Interstitial Ni at the dislocations of InP, by dislocation"], "definition": "The defect's energy in the perfect crystal less that at its best place found at the core, each over the same cell without it, so that a positive value means attraction. The defect is defined by the atoms added and removed, and may take any shape. The main value has the Fermi level 63% of the way up each method's own gap, which is about as near to the middle as the clean cores stay neutral in HSE06, and on each side the charge that HSE06 makes stable there, among those found. The cores' own bands keep their filling.", "cell": "A periodic cell of 576 atoms, 16.7 Å long along the line, has two straight dislocations of opposite sign. Each lies 20 Å from the nearest other, and the cell was strained to cancel its mean stress, except along the line. They were begun undissociated, and the cell is too small for widely split partials. The two cores are chemically unlike, and can carry opposite charges, which shifts each one's electrostatic potential. One dislocation takes the defect.", "method": "Plane-wave PAW DFT in our DFT code, at 0 K, with no vibrations or spin–orbit coupling. Every run has a cutoff of 330 eV (the middle of its fade, and below the program's default for many elements) and Gaussian smearing of 0.01 eV. r²SCAN relaxed the structures, at its own lattice. The values in HSE06 and a dielectric-dependent r²SCAN hybrid (10.3% exact exchange, which is 1/ε∞ in r²SCAN) are single points on those. Each supercell's energy follows our DFT code's search for lower electronic states, magnetic ones included. The reference is a perfect supercell of 576 atoms with the same length along the line. Forces are under 0.02 eV/Å, at the k-point (¼, ¼, ¼). Charged cells have Kumagai and Oba's correction, with r²SCAN's static permittivity (a mean of 12.7), and the two cells are aligned by the potential at the atoms farthest from the cores. A charge counts only where our own test finds its carriers bound to the defect, and not spread through the cell or along a core. A carrier that only a hybrid's own relaxation would trap is missed.", "search": "At the core the learned potential PET-OMat made 96 relaxations, from unlike hollows and other places and from random leaps. At each charge of the main search another learned potential relaxed 76 starts. In 104 more in all, the interstitial had changed places with a near atom. DFT relaxed 14 structures: the lowest of those, and at other charges its own lowest and some with a bond opened. The perfect crystal was searched likewise, with 9 in DFT.", "known_errors": "This kind of calculation missed its small check against measurements. In Si, r²SCAN binds neutral O 44% and neutral B 90% more strongly than measured, and neutral Au 53% more weakly, though measurements average over sites. A weaker check of sites, mostly against images of nitride alloys, passed with 9 of 10: in eight cases in GaN, AlN and diamond (four from one experiment) r²SCAN puts the solute on the observed side of the core, as its size alone would, and in GaN it picks the dislocation that gathers more Al, but not the one that gathers more Mg. Binding energies in other hosts, and the charge levels, are unchecked. In 15 repeats, a cell with 1.8 times the atoms changed r²SCAN's binding by 0.025 eV (3%) on average, and by up to 0.08 eV (20%) for a charged dopant in GaAs. In 5, a longer line changed it by 0.016 eV (1%) on average. In 29 random cases, two searches from different seeds, one twice as wide and neither with exchanges of atoms, gave main values within 0.05 eV in 25. For a vacancy and an interstitial in SiC they differed by 0.6 and 0.7 eV (19 and 66%). In 6 cases the energy at some charge differed by over 0.1 eV, so the other charges and the levels are less sure. On 67 bindings in 14 semiconductors, r²SCAN in VASP differed by 0.024 eV (2%) on average, and at most by 0.18 eV (43%), for Cu in InP. That leaves out five in which VASP ended in another spin state, and those in which it gave no value. In 58 tests of r²SCAN, PBEsol and RPBE on small cells, these settings gave forces within 0.5% of those at 600 eV with the default cores.", "doubts": ["A charged defect's binding here includes the electrostatic potential of a charged line, which depends on the distance to the other core, and in a real crystal on its screening."], "charge": {"at_the_core": 1, "in_the_perfect_crystal": 1}, "binding_energy_eV": {"r²SCAN": 1.46, "HSE06": 1.32, "dielectric-dependent r²SCAN hybrid": 1.43}, "agreement": "All find attraction. They span 0.14 eV, or 10% of their mean size.", "by_charge": {"+2": {"r²SCAN at the core": "3 P at 2.14–2.20 Å, 0.0 μB, but not stable while the clean core is neutral, so the core itself may hold these carriers", "r²SCAN in the perfect crystal": "4 P at 2.39–2.48 Å, 2.0 μB, and metastable, as freeing carriers to a band gains 0.22 eV"}, "+1": {"r²SCAN at the core": "3 P at 2.17–2.23 Å, 1.0 μB", "r²SCAN in the perfect crystal": "3 P + 3 In at 2.27–2.75 Å, 1.0 μB", "binding_eV": {"r²SCAN": 1.46, "HSE06": 1.32}}, "0": {"r²SCAN at the core": "3 P at 2.12–2.19 Å, 0.0 μB", "r²SCAN in the perfect crystal": "3 P + 3 In at 2.34–2.64 Å, 0.0 μB", "binding_eV": {"r²SCAN": 1.53, "HSE06": 1.52}}, "−2": {"r²SCAN at the core": "leaves electrons in a band", "r²SCAN in the perfect crystal": "not calculated"}}, "charge_levels": {"about": "Transitions between the charges that count, in eV above the perfect crystal's valence edge, so with no shallow, hydrogen-like ones. HSE06 has only the charges that r²SCAN makes stable, or nearly so, in or near its gap, at the core or in the crystal. The core's are given only within the window in which the clean core stays neutral, as judged by the clean array's bands and by opening or forming a bond to trap two carriers, with like trials of one.", "r²SCAN": {"crystal's_gap": 1.03, "in_the_perfect_crystal": {"+1/0": 0.49}, "window": [0.53, 0.89], "at_the_core": "none found", "binding_eV_with_the_Fermi_level_at_the_window's_ends": [1.53, 1.53]}, "HSE06": {"crystal's_gap": 1.36, "in_the_perfect_crystal": {"+1/0": 1.09}, "window": [0.81, 1.2], "at_the_core": {"+1/0": 0.89}, "binding_eV_with_the_Fermi_level_at_the_window's_ends": [1.32, 1.52]}}, "by_place": {"about": "r²SCAN's binding at each unlike place that it relaxed, with the charge 0 there and in the perfect crystal.", "columns": ["x from the core's middle (Å)", "y", "the clean site's volume (% over the crystal's)", "nearest atoms", "binding (eV)"], "rows": [[0.8, 0.1, -2.6, "3 P at 2.12–2.19 Å", 1.53], [-2.5, 0.1, -4.8, "3 P + 2 In at 2.20–2.74 Å", 1.44], [2.2, -0.1, -0.7, "3 P + 2 In at 2.20–2.61 Å", 0.84], [4.8, 0.1, -0.5, "2 P + 2 In at 2.15–2.67 Å", 0.64]]}, "structures_in_r²SCAN": {"about": "Of the main states. Atoms are given in Å from the guest, with z along the line, and at the core y normal to {111}. The crystal's nearest neighbours are 2.56 Å apart. An interstitial's clean site is the six nearest atoms of the clean cell. A Löwdin charge depends on its basis, and suits only a comparison of the two places.", "clean_core": {"period_ang": 4.18, "in_8.35_ang_of_line": {"rings_of_3_4_5_or_7_atoms": {"5": 2, "7": 6}, "atoms_without_their_four_usual_neighbours": {"P bonded to 2 In and 1 P": 2, "P bonded to 3 In and 1 P": 2}}, "shortest_and_longest_bonds_ang": {"In–P": [2.49, 2.72], "P–P": [2.21, 2.21]}, "least_and_greatest_bond_angle_deg": [83, 136]}, "at_the_core": {"ang_from_the_core's_middle": 1.0, "side": "level with its middle", "clean_site's_Voronoi_volume_percent_over_the_crystal's": -3.3, "electron's_potential_energy_at_the_clean_site_over_the_far_atoms'_eV": 0.21, "nearest_atoms": "3 P at 2.17–2.23 Å", "host_atoms_that_moved_over_0.3_bonds": 0, "Lowdin_charge_e": 0.64, "moment_added_to_the_cell_muB": 1.0, "guest's_Hirshfeld_moment_muB": 0.63, "charge_correction_eV": 0.06, "atoms": ["Ni 0.00 0.00 0.00", "P 0.02 0.30 2.15", "P 0.04 0.25 -2.16", "P -2.03 0.14 0.91", "In 2.26 1.22 1.22", "In 0.66 -2.28 -1.80", "In 0.64 -2.22 2.34", "In -3.01 1.33 -1.15", "P 1.85 -3.09 0.26", "In -2.70 -2.32 0.62", "P 3.55 0.37 -0.79", "P -1.94 0.19 -3.15", "P -1.63 -3.25 -1.48", "In 2.25 1.24 -2.97", "P 1.75 3.77 1.13", "In -2.80 1.31 3.06", "P -1.63 -3.21 2.69", "P -2.22 3.80 -1.09"]}, "in_the_perfect_crystal": {"nearest_atoms": "3 P + 3 In at 2.27–2.75 Å", "host_atoms_that_moved_over_0.3_bonds": 0, "Lowdin_charge_e": 0.66, "moment_added_to_the_cell_muB": 1.0, "guest's_Hirshfeld_moment_muB": 0.64, "charge_correction_eV": 0.05, "atoms": ["Ni 0.00 0.00 0.00", "P -1.53 1.09 -1.27", "P 1.97 1.09 0.73", "P -0.37 -2.22 0.74", "In -1.61 -1.58 -1.46", "In 0.95 2.05 -1.47", "In 2.16 -1.54 0.71", "P -1.59 1.12 2.86", "In -2.80 1.98 0.78", "In 0.82 1.98 2.86", "In -1.60 -1.43 2.86", "P -0.34 -2.34 -3.50", "P 2.09 1.11 -3.51", "P 3.30 -2.33 -1.40", "In 2.06 -1.45 -3.46"]}}, "run_times": ["r²SCAN relaxation of the host alone in the dipole's cell, with a search for lower electronic states, in our DFT code (576 atoms): 53 s on one H200.", "a search of a defect's sites and shapes, with the learned potential PET-OMat, 2 runs (576 atoms): 179 to 366 s each on 16 vCPUs (AMD EPYC 9755, Intel Xeon).", "r²SCAN relaxation of the defect in the dipole's cell, with a search for lower electronic states, in our DFT code, 14 runs (577 atoms): 81 to 454 s each on one H100.", "relaxations with a learned potential, and not DFT, 13 runs (577 atoms): 6 to 34 s each on one shared H100.", "r²SCAN relaxation of the host after the guest has left, in the dipole's cell, with a search for lower electronic states, in our DFT code, 2 runs (576 atoms): 55 to 72 s each on one H100.", "HSE06 single point of the defect in the dipole's cell, with a search for lower electronic states, in our DFT code, 3 runs (577 atoms): 181 to 319 s each on one H100.", "HSE06 single point of the host alone in the dipole's cell, with a search for lower electronic states, in our DFT code (576 atoms): 116 s on one H100.", "r²SCAN relaxation of carriers that the clean core traps, in the dipole's cell, with a search for lower electronic states, in our DFT code (576 atoms): 379 s on one H200.", "HSE06 single point of carriers that the clean core traps, in the dipole's cell, with a search for lower electronic states, in our DFT code (576 atoms): 240 s on one H200.", "r²SCAN relaxation of carriers that the clean core traps, in the dipole's cell, with a search for lower electronic states, in our DFT code, 7 runs (576 atoms): 55 to 415 s each on one H100.", "HSE06 single point of carriers that the clean core traps, in the dipole's cell, with a search for lower electronic states, in our DFT code, 2 runs (576 atoms): 127 to 142 s each on one H100.", "dielectric-dependent r²SCAN hybrid single point of the defect in the dipole's cell, with a search for lower electronic states, in our DFT code (577 atoms): 240 s on one H100.", "dielectric-dependent r²SCAN hybrid single point of the host alone in the dipole's cell, with a search for lower electronic states, in our DFT code (576 atoms): 153 s on one H100.", "r²SCAN relaxation of the host alone in the perfect supercell, with a search for lower electronic states, in our DFT code (576 atoms): 46 s on one H100.", "r²SCAN relaxation of the defect in the perfect supercell, with a search for lower electronic states, in our DFT code, 9 runs (577 atoms): 73 to 210 s each on one H100.", "HSE06 single point of the defect in the perfect supercell, with a search for lower electronic states, in our DFT code, 3 runs (577 atoms): 167 to 693 s each on one H100.", "HSE06 single point of the host alone in the perfect supercell, with a search for lower electronic states, in our DFT code (576 atoms): 111 s on one H200.", "dielectric-dependent r²SCAN hybrid single point of the defect in the perfect supercell, with a search for lower electronic states, in our DFT code (577 atoms): 520 s on one H100.", "dielectric-dependent r²SCAN hybrid single point of the host alone in the perfect supercell, with a search for lower electronic states, in our DFT code (576 atoms): 148 s on one H200."]}